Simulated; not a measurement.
{"formula": "BaSr3Ti4O12", "space_group": "I4mm", "property": "band gap under pressure", "method": {"name": "r²SCAN, from cells of slightly less and more volume with the shape and atoms relaxed, at 0 K", "program": "dft", "known_error": "In our tests of r²SCAN on nine mostly stiff crystals without moments, the gap's dE/d ln V was on average 1.0 eV from the measured one and its dE/dP 7 meV per GPa, though a soft crystal's error per GPa can be many times that."}, "notes": ["The remaining notes are on the crystal's structure and ground state.", "The gap in r²SCAN is typically 20 to 30% too narrow, by our tests."], "caution": "Some of these results are doubtful; see the notes after them.", "structure": {"cell": {"a": 7.844, "c": 7.927}, "sites": [["Ba", "2a", 0, 0, 0.0004], ["Sr", "2a", 0, 0, 0.4955], ["Sr", "4b", 0, 0.5, 0.4962], ["Ti", "8c", 0.2497, 0.2497, 0.744], ["O", "8c", 0.2472, 0.2472, 0.5089], ["O", "8d", 0.2512, 0, 0.2589], ["O", "8d", 0.2527, 0, 0.7565]], "relaxed_in": "r²SCAN", "starting_structure": "an ordered model of a disordered alloy, made by putting other elements into a structure from the Materials Project or the Crystallography Open Database and relaxing it with the learned potential PET-OMat"}, "values": {"gap_slope_with_pressure_meV_per_GPa": 5.3, "gap_slope_with_log_volume_eV": -0.77, "least_direct_gap_slope_with_log_volume_eV": null, "hydrostatic_bulk_modulus_GPa": 146}, "ground_state": {"method": "r²SCAN", "program": "dft", "energy_above_hull_meV_per_atom": 5, "band_gap_eV": 2.26, "magnetic_order": "none"}, "notes_on_the_results": {"notes": ["With 2% less and more volume (steps of 0.02 in ln V), and the shape and atoms relaxed, the pressure changes by +3.18 and −2.66 GPa, which is a bulk modulus of 146 GPa. Each 1% of volume changes a by 0.20% and c by 0.61%.", "The r²SCAN gap changes by +17 meV when squeezed and by −14 meV when stretched, so dE/d ln V is −0.77 eV and dE/dP is 5.3 meV per GPa.", "The least direct gap is given no slope, since the cell folds the bands of a smaller one.", "Its elastic constants didn't settle whether the structure is mechanically stable, and these results are for it with its symmetry kept.", "A slope of under 1 eV in the volume is within the method's error, so even its sign is unsure."]}, "run_times": {"this_property": ["r²SCAN relaxation in a fixed cell, 7 runs (20 atoms, 192 k-points): from 19 s (4 steps) to 29 s (6 steps) on 16 vCPUs (AMD EPYC), summing to 2.5 min.", "r²SCAN single point with band energies, 3 runs (20 atoms, 32 k-points, bands at 28 k-points): 19 to 29 s each on 4 vCPUs, summing to 69 s.", "Together these used 45 vCPU-minutes."]}}